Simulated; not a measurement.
{"formula": "ZnS", "space_group": "P6_3mc", "property": "effective masses", "method": {"name": "r²SCAN without spin–orbit coupling or phonons, as the bare bands' conductivity masses, averaged over each edge's carriers at 300 K", "program": "The DFT code and BoltzTraP2 26.3.1", "known_error": "In our tests against HSE06 with spin–orbit coupling, r²SCAN's mean masses were 8% off for the electrons of 12 semiconductors and 13% off for the holes of nine, which were mostly too light."}, "notes": ["A carrier's mass is the harmonic mean over directions.", "The distance to the next band is the least at one k-point, among the states within 0.1 eV of the edge.", "Spin–orbit coupling splits a degenerate valence top, and can make the holes' density-of-states mass lighter.", "The remaining notes are on the crystal's structure and ground state.", "The gap in r²SCAN is typically 20 to 30% too narrow, by our tests."], "structure": {"cell": {"a": 3.81, "c": 24.912}, "sites": [["Zn", "2a", 0, 0, 0], ["Zn", "2b", "1/3", "2/3", 0.1249], ["Zn", "2b", "1/3", "2/3", 0.3751], ["Zn", "2b", "1/3", "2/3", 0.75], ["S", "2a", 0, 0, 0.0937], ["S", "2b", "1/3", "2/3", 0.2186], ["S", "2b", "1/3", "2/3", 0.4688], ["S", "2b", "1/3", "2/3", 0.8438]], "relaxed_in": "r²SCAN", "starting_structure": "a measured one from the Crystallography Open Database"}, "values": {"electron_mass_mₑ": 0.21, "electron_masses_by_direction_mₑ": {"in the ab plane": 0.21, "along c": 0.2}, "electron_density_of_states_mass_mₑ": 0.2, "effective_density_of_conduction_states_at_300_K_per_cm3": 2.2e+18, "conduction_bottom_at": "Γ", "distance_to_the_next_conduction_band_eV": 0.43, "hole_mass_mₑ": 1.1, "hole_masses_by_direction_mₑ": {"in the ab plane": 1.1, "along c": 1.3}, "hole_density_of_states_mass_mₑ": 1.9, "effective_density_of_valence_states_at_300_K_per_cm3": 6.5e+19, "valence_top_at": "Γ", "distance_to_the_next_valence_band_eV": 0.0}, "measured": ["Measured on ZnS (phase not stated): electron mass 0.28 m_e (at Γ).", "Measured on ZnS (wurtzite, P63mc): electron mass 0.28 m_e (in the basal plane).", "Measured on ZnS (wurtzite, P63mc): electron mass 0.28 m_e (along c).", "Measured on ZnS (hexagonal (C6v)): electron mass 0.28 m_e (single crystal).", "Measured on ZnS (phase not stated): hole mass 0.59 m_e.", "Measured on ZnS (hexagonal): hole mass 0.49 m_e (in the basal plane, heavy hole).", "Measured on ZnS (wurtzite, P63mc): hole mass 1.4 m_e (along c).", "Measured on ZnS (phase not stated): hole mass 0.58 m_e.", "Measured on ZnS (phase not stated): hole mass 0.49 m_e (in the basal plane).", "Measured on ZnS (wurtzite, P63mc): hole mass 1.4 m_e (along c, top valence band (Γ9), approximate).", "Measured on ZnS (wurtzite, P63mc): hole mass 0.51 m_e (in the basal plane)."], "ground_state": {"method": "r²SCAN", "program": "dft", "energy_above_hull_meV_per_atom": 0, "magnetic_order": "none"}, "notes_on_the_results": {"notes": ["Two bands meet at the valence top."]}, "run_times": {"this_property": ["r²SCAN single point with band energies (16 atoms, 36 k-points, bands at 32 k-points): 45 s on 4 vCPUs (AMD EPYC).", "r²SCAN single point with band energies, 5 runs (16 atoms, 36 k-points): from 11 s (bands at 60 k-points) to 47 s (bands at 320 k-points) on 16 vCPUs (AMD EPYC), summing to 2.3 min.", "BoltzTraP2, band interpolation and Boltzmann transport (16 atoms, 13 bands, 236 irreducible k-points): 18 s on 4 vCPUs (Intel Xeon).", "Together these used 40 vCPU-minutes."]}}